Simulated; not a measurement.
{"formula": "Zn7(SO4)2(OH)10", "space_group": "P-1", "property": "band gap", "method": {"name": "HSE06, without phonons or spin–orbit coupling, but for the values that name the coupling", "program": "dft"}, "notes": ["Coordinates of k are in the reciprocal axes of the conventional cell."], "values": {"band_gap_eV": 5.14, "gap_type": "indirect", "valence_top_at": "zone-boundary point k = (0.5, 0.5, 0.5)", "conduction_bottom_at": "Γ", "least_direct_gap_eV": 5.19, "least_direct_gap_at": "Γ", "band_gap_with_spin_orbit_eV": 5.14}, "structure": {"cell": {"a": 5.452, "b": 8.013, "c": 8.941, "alpha": 67.11, "beta": 85.32, "gamma": 84.61}, "sites": [["Zn", "1a", 0, 0, 0], ["Zn", "2i", -0.0009, 0.6584, 0.332], ["Zn", "2i", 0.4605, 0.6512, 0.6066], ["Zn", "2i", 0.4963, 0.8127, 0.1883], ["H", "2i", 0.1089, 0.3222, 0.4009], ["H", "2i", 0.2297, -0.0064, 0.7445], ["H", "2i", 0.2248, 0.6607, 0.0631], ["H", "2i", 0.2163, 0.8929, 0.4005], ["H", "2i", 0.253, 0.4458, 0.8498], ["S", "2i", 0.2848, 0.221, 0.1766], ["O", "2i", 0.0879, 0.1553, 0.3037], ["O", "2i", 0.1855, 0.402, 0.4401], ["O", "2i", 0.196, 0.0893, 0.7857], ["O", "2i", 0.1988, 0.7513, 0.1107], ["O", "2i", 0.2326, 0.4073, 0.0639], ["O", "2i", 0.2898, 0.7751, 0.4065], ["O", "2i", 0.2966, 0.435, 0.7453], ["O", "2i", 0.3189, 0.0979, 0.0827], ["O", "2i", 0.4767, 0.7961, 0.7435]], "relaxed_in": "r²SCAN", "starting_structure": "a calculated one from the Materials Project"}, "ground_state": {"method": "r²SCAN", "program": "dft", "energy_above_hull_meV_per_atom": 0, "band_gap_eV": 3.69, "magnetic_order": "none"}, "notes_on_the_results": {"notes": ["Spin–orbit coupling doesn't change the gap in r²SCAN on this structure, and so is taken not to change HSE06's."], "on_the_method": {"known_error": "In our tests on crystals other than halides to which it gave 4 to 6 eV, HSE06 missed 14 measured band gaps by 0.4 eV on average, nearly always too narrow, and 28 edges of absorption by as much, either way."}}, "run_times": {"this_property": ["HSE06 single point with band energies (37 atoms, 18 k-points, bands at 6 k-points): 36 s on 16 vCPUs (AMD EPYC).", "r²SCAN+SOC single point with band energies (37 atoms, 36 k-points, with a search for the band edges over many further k-points): 33 s on 16 vCPUs (AMD EPYC).", "Together these used 18 vCPU-minutes.", "Of these, the runs added for a study of the band edges with spin–orbit coupling (methods run: r²SCAN+SOC) used 8.8 vCPU-minutes.", "A calculation may also rest on runs that weren't added for it."]}}